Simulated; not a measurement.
{"series": "Ions by the loss of F from MF4(PMe3), in the gas", "what_changes": "the central atom, M", "about": "These values are gathered from the members' own records, and the series may have further members that aren't given here. A pair of members is compared in the methods that have both. The methods disagree on it if two put it in opposite orders, each by more than any stated margin, and it's otherwise too close to tell if one is within that margin. Signs are counted likewise. A percentage is null where the mean size is within the margin. Agreement between methods doesn't show that they're right.", "quantities": [{"quantity": "the threshold at 0 K of dissociative attachment, with the electron on what is lost, in eV", "methods_and_checks": ["A threshold is the least energy that an electron has to bring for the parts at rest, with no barrier or resonance calculated, and a negative one means that the step gives out energy. Single points in PySCF, in a triple-zeta basis with diffuse functions (quadruple zeta for CCSD(T)), on ωB97X-D3(BJ) structures, with a shared spin–orbit shift and, unless the value is vertical, zero-point energy. A member may never have been made. Each ion has the lowest form that any start reached. Other isomers weren't searched for, and may lie lower. Thresholds of attachment aren't checked against measurements."], "members": [{"member": "e⁻ + TiF4(PMe3) → TiF3(PMe3) + F⁻", "ωB97M-V": 1.85, "PBE0-D3(BJ)": 1.98, "r²SCAN-D4": 2.42, "B2GP-PLYP-D3(BJ)": 1.98}, {"member": "e⁻ + ZrF4(PMe3) → ZrF3(PMe3) + F⁻", "ωB97M-V": 3.35, "PBE0-D3(BJ)": 3.28, "r²SCAN-D4": 3.35, "B2GP-PLYP-D3(BJ)": 3.34}, {"member": "e⁻ + HfF4(PMe3) → HfF3(PMe3) + F⁻", "ωB97M-V": 3.66, "PBE0-D3(BJ)": 3.56, "r²SCAN-D4": 3.63, "B2GP-PLYP-D3(BJ)": 3.64}, {"member": "e⁻ + SiF4(PMe3) → SiF3(PMe3) + F⁻", "ωB97M-V": 3.27, "PBE0-D3(BJ)": 3.07, "r²SCAN-D4": 3.11, "B2GP-PLYP-D3(BJ)": 3.17}, {"member": "e⁻ + GeF4(PMe3) → GeF3(PMe3) + F⁻", "ωB97M-V": 1.83, "PBE0-D3(BJ)": 1.81, "r²SCAN-D4": 1.84, "B2GP-PLYP-D3(BJ)": 1.88}, {"member": "e⁻ + SnF4(PMe3) → SnF3(PMe3) + F⁻", "ωB97M-V": 1.54, "PBE0-D3(BJ)": 1.51, "r²SCAN-D4": 1.58, "B2GP-PLYP-D3(BJ)": 1.52}], "agreement": {"margin": 0.05, "all methods": {"on_each_member's_sign": {"agree": 6, "disagree": 0}, "on_each_pair's_order": {"agree": 14, "disagree": 0, "too_close_to_tell": 1}}, "PBE0-D3(BJ) against ωB97M-V": {"on_each_member's_sign": {"agree": 6, "disagree": 0}, "on_each_pair's_order": {"agree": 14, "disagree": 0, "too_close_to_tell": 1}, "mean_difference": -0.0483, "mean_absolute_difference_as_percent_of_the_mean_size": 3.5, "mean_absolute_difference_in_changes_between_members_as_percent_of_their_mean_size": 11.6}, "r²SCAN-D4 against ωB97M-V": {"on_each_member's_sign": {"agree": 6, "disagree": 0}, "on_each_pair's_order": {"agree": 14, "disagree": 0, "too_close_to_tell": 1}, "mean_difference": 0.0717, "mean_absolute_difference_as_percent_of_the_mean_size": 5.2, "mean_absolute_difference_in_changes_between_members_as_percent_of_their_mean_size": 23.3}, "B2GP-PLYP-D3(BJ) against ωB97M-V": {"on_each_member's_sign": {"agree": 6, "disagree": 0}, "on_each_pair's_order": {"agree": 14, "disagree": 0, "too_close_to_tell": 1}, "mean_difference": 0.005, "mean_absolute_difference_as_percent_of_the_mean_size": 2.1, "mean_absolute_difference_in_changes_between_members_as_percent_of_their_mean_size": 8.3}}}, {"quantity": "the threshold at 0 K of dissociative ionisation, in eV", "methods_and_checks": ["A threshold is the least energy that an electron has to bring for the parts at rest, with no barrier or resonance calculated, and a negative one means that the step gives out energy. Single points in PySCF, in a triple-zeta basis with diffuse functions (quadruple zeta for CCSD(T)), on ωB97X-D3(BJ) structures, with a shared spin–orbit shift and, unless the value is vertical, zero-point energy. A member may never have been made. Each ion has the lowest form that any start reached. Other isomers weren't searched for, and may lie lower. The check that follows covers only the members that are marked as within it. On 16 measured thresholds of dissociative ionisation (of halomethanes, three hydrides and three carbonyls), ωB97M-V is off by a mean of 0.25 eV (2.1%), which passes the limit of 3% that was set beforehand, as do its trends."], "members": [{"member": "e⁻ + TiF4(PMe3) → TiF3(PMe3)⁺ + F + 2 e⁻", "ωB97M-V": 11.86, "PBE0-D3(BJ)": 11.68, "r²SCAN-D4": 11.86, "B2GP-PLYP-D3(BJ)": 11.81}, {"member": "e⁻ + ZrF4(PMe3) → ZrF3(PMe3)⁺ + F + 2 e⁻", "ωB97M-V": 12.19, "PBE0-D3(BJ)": 11.96, "r²SCAN-D4": 12.11, "B2GP-PLYP-D3(BJ)": 12.14}, {"member": "e⁻ + HfF4(PMe3) → HfF3(PMe3)⁺ + F + 2 e⁻", "ωB97M-V": 12.26, "PBE0-D3(BJ)": 12.03, "r²SCAN-D4": 12.21, "B2GP-PLYP-D3(BJ)": 12.23}, {"member": "e⁻ + SiF4(PMe3) → SiF3(PMe3)⁺ + F + 2 e⁻", "ωB97M-V": 11.4, "PBE0-D3(BJ)": 11.19, "r²SCAN-D4": 11.35, "B2GP-PLYP-D3(BJ)": 11.28}, {"member": "e⁻ + GeF4(PMe3) → GeF3(PMe3)⁺ (as loosely held pieces) + F + 2 e⁻", "note": "GeF3(PMe3)⁺ has 1 stretched or broken Ge–F bond (3.63 Å), 1 stretched or broken Ge–P bond (4.41 Å) and 1 new F–P contact at a bonding distance (1.55 Å). Without the long bonds, its pieces are GeF2 (Hirshfeld charge +0.09) and C3H9FP (Hirshfeld charge +0.91). So this value isn't comparable with an intact ion's.", "ωB97M-V": 10.26, "PBE0-D3(BJ)": 10.38, "r²SCAN-D4": 10.58, "B2GP-PLYP-D3(BJ)": 10.47}, {"member": "e⁻ + SnF4(PMe3) → SnF3(PMe3)⁺ (as loosely held pieces) + F + 2 e⁻", "note": "SnF3(PMe3)⁺ has 1 stretched or broken Sn–F bond (3.62 Å), 1 stretched or broken Sn–P bond (4.42 Å) and 1 new F–P contact at a bonding distance (1.55 Å). Without the long bonds, its pieces are SnF2 (Hirshfeld charge +0.10) and C3H9FP (Hirshfeld charge +0.90). So this value isn't comparable with an intact ion's.", "ωB97M-V": 9.74, "PBE0-D3(BJ)": 9.75, "r²SCAN-D4": 9.96, "B2GP-PLYP-D3(BJ)": 9.74}], "agreement": {"margin": 0.05, "all methods": {"on_each_member's_sign": {"agree": 6, "disagree": 0}, "on_each_pair's_order": {"agree": 15, "disagree": 0}}, "PBE0-D3(BJ) against ωB97M-V": {"on_each_member's_sign": {"agree": 6, "disagree": 0}, "on_each_pair's_order": {"agree": 15, "disagree": 0}, "mean_difference": -0.12, "mean_absolute_difference_as_percent_of_the_mean_size": 1.4, "mean_absolute_difference_in_changes_between_members_as_percent_of_their_mean_size": 13.3}, "r²SCAN-D4 against ωB97M-V": {"on_each_member's_sign": {"agree": 6, "disagree": 0}, "on_each_pair's_order": {"agree": 15, "disagree": 0}, "mean_difference": 0.06, "mean_absolute_difference_as_percent_of_the_mean_size": 1.1, "mean_absolute_difference_in_changes_between_members_as_percent_of_their_mean_size": 15.2}, "B2GP-PLYP-D3(BJ) against ωB97M-V": {"on_each_member's_sign": {"agree": 6, "disagree": 0}, "on_each_pair's_order": {"agree": 15, "disagree": 0}, "mean_difference": -0.00667, "mean_absolute_difference_as_percent_of_the_mean_size": 0.7, "mean_absolute_difference_in_changes_between_members_as_percent_of_their_mean_size": 9.7}}}, {"quantity": "the threshold at 0 K of dissociative attachment, with the electron on what remains, in eV", "methods_and_checks": ["A threshold is the least energy that an electron has to bring for the parts at rest, with no barrier or resonance calculated, and a negative one means that the step gives out energy. Single points in PySCF, in a triple-zeta basis with diffuse functions (quadruple zeta for CCSD(T)), on ωB97X-D3(BJ) structures, with a shared spin–orbit shift and, unless the value is vertical, zero-point energy. A member may never have been made. Each ion has the lowest form that any start reached. Other isomers weren't searched for, and may lie lower. Thresholds of attachment aren't checked against measurements."], "members": [{"member": "e⁻ + TiF4(PMe3) → TiF3(PMe3)⁻ + F", "ωB97M-V": 4.92, "PBE0-D3(BJ)": 4.92, "r²SCAN-D4": 5.32, "B2GP-PLYP-D3(BJ)": 5.21}, {"member": "e⁻ + ZrF4(PMe3) → ZrF3(PMe3)⁻ (as loosely held pieces) + F", "note": "ZrF3(PMe3)⁻ has 1 stretched or broken Zr–P bond (5.20 Å). Without the long bond, its pieces are ZrF3 (Hirshfeld charge -0.91) and C3H9P (Hirshfeld charge -0.09). So this value isn't comparable with an intact ion's.", "ωB97M-V": 6.3, "PBE0-D3(BJ)": 6.32, "r²SCAN-D4": 6.49, "B2GP-PLYP-D3(BJ)": 6.43}, {"member": "e⁻ + HfF4(PMe3) → HfF3(PMe3)⁻ (as loosely held pieces) + F", "note": "HfF3(PMe3)⁻ has 1 stretched or broken Hf–P bond (5.46 Å). Without the long bond, its pieces are HfF3 (Hirshfeld charge -0.90) and C3H9P (Hirshfeld charge -0.10). So this value isn't comparable with an intact ion's.", "ωB97M-V": 6.35, "PBE0-D3(BJ)": 6.34, "r²SCAN-D4": 6.55, "B2GP-PLYP-D3(BJ)": 6.48}, {"member": "e⁻ + SiF4(PMe3) → SiF3(PMe3)⁻ (as loosely held pieces) + F", "note": "SiF3(PMe3)⁻ has 1 stretched or broken Si–P bond (4.94 Å). Without the long bond, its pieces are SiF3 (Hirshfeld charge -0.88) and C3H9P (Hirshfeld charge -0.12). So this value isn't comparable with an intact ion's.", "ωB97M-V": 4.31, "PBE0-D3(BJ)": 4.4, "r²SCAN-D4": 4.59, "B2GP-PLYP-D3(BJ)": 4.47}, {"member": "e⁻ + GeF4(PMe3) → GeF3(PMe3)⁻ (as loosely held pieces) + F", "note": "GeF3(PMe3)⁻ has 1 stretched or broken Ge–P bond (5.00 Å). Without the long bond, its pieces are GeF3 (Hirshfeld charge -0.86) and C3H9P (Hirshfeld charge -0.14). So this value isn't comparable with an intact ion's.", "ωB97M-V": 1.81, "PBE0-D3(BJ)": 1.96, "r²SCAN-D4": 2.11, "B2GP-PLYP-D3(BJ)": 2.03}, {"member": "e⁻ + SnF4(PMe3) → SnF3(PMe3)⁻ (as loosely held pieces) + F", "note": "SnF3(PMe3)⁻ has 1 stretched or broken Sn–P bond (5.08 Å). Without the long bond, its pieces are SnF3 (Hirshfeld charge -0.86) and C3H9P (Hirshfeld charge -0.14). So this value isn't comparable with an intact ion's.", "ωB97M-V": 1.34, "PBE0-D3(BJ)": 1.43, "r²SCAN-D4": 1.57, "B2GP-PLYP-D3(BJ)": 1.4}], "agreement": {"margin": 0.05, "all methods": {"on_each_member's_sign": {"agree": 6, "disagree": 0}, "on_each_pair's_order": {"agree": 14, "disagree": 0, "too_close_to_tell": 1}}, "PBE0-D3(BJ) against ωB97M-V": {"on_each_member's_sign": {"agree": 6, "disagree": 0}, "on_each_pair's_order": {"agree": 14, "disagree": 0, "too_close_to_tell": 1}, "mean_difference": 0.0567, "mean_absolute_difference_as_percent_of_the_mean_size": 1.4, "mean_absolute_difference_in_changes_between_members_as_percent_of_their_mean_size": 2.9}, "r²SCAN-D4 against ωB97M-V": {"on_each_member's_sign": {"agree": 6, "disagree": 0}, "on_each_pair's_order": {"agree": 14, "disagree": 0, "too_close_to_tell": 1}, "mean_difference": 0.267, "mean_absolute_difference_as_percent_of_the_mean_size": 6.4, "mean_absolute_difference_in_changes_between_members_as_percent_of_their_mean_size": 3.6}, "B2GP-PLYP-D3(BJ) against ωB97M-V": {"on_each_member's_sign": {"agree": 6, "disagree": 0}, "on_each_pair's_order": {"agree": 14, "disagree": 0, "too_close_to_tell": 1}, "mean_difference": 0.165, "mean_absolute_difference_as_percent_of_the_mean_size": 4.0, "mean_absolute_difference_in_changes_between_members_as_percent_of_their_mean_size": 3.7}}}]}